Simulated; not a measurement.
{"material": "amorphous SiO₂/largely crystalline HfO₂ with an oxide layer of 75% Ga and 25% La", "family": "dipole layers between amorphous silica and largely crystalline hafnia", "design": {"dopant": "Ga", "codopant": "La", "share": 25}, "added_cations_1e14_per_cm2": {"Ga": 5.44, "La": 1.81}, "method": "Learned potentials made this structure. NEP89 quenched the two films, and PET-MAD relaxed them, and then, with every mass set to 25 u, melted the middle of the stack at 5000 K, held it at 3200 K for 4.5 ps, cooled it to 1400 K in 9 ps and then to 100 K, and relaxed it. r²SCAN at 500 eV (PAW, Γ point, dipole correction) then relaxed it for up to 12 steps, towards 0.12 eV/Å. Atoms tagged 0 stayed where the potentials put them, and those tagged 2 moved as one body. The undoped stacks' and crystalline oxides' values were calculated beforehand in the DFT code, with the same PAW files. A threshold shift is the vacuum step of a blank, which is the same stack with a layer of HfO₂, less this stack's.", "check_against_measurements": "This method missed its check: for six elements, differences between mean shifts were 0.32 V off, where 0.25 was allowed and predicting no change gives 0.44. That supports a large change's direction, and not its size. The other quantities are unchecked. No measured shift was compared for Ga.", "limits": "There is no silicon channel, gate metal or fixed charge, and the layer was put at the interface by hand. The potentials have no explicit long-range electrostatics. PET-MAD's energies favour large dipoles more than r²SCAN's do, so it probably exaggerates differences between layers. The slab's free faces can set its gap. The melt's height is fixed by an assumed volume for each oxide, which the added thickness mostly repeats.", "note": "This is one small glass. Its step scatters from glass to glass by 0.6 to 1.2 V, depending on the layer, so only the mean of many is a prediction. A state's shares are as the DFT code divides it among the atoms, and another division would give other shares.", "zero_of_the_shifts": "The blank only adds HfO₂ to HfO₂, which should shift nothing, yet its vacuum step lies 0.26 ± 0.05 V from that of the stack with no layer, for an unknown cause. So the zero of these shifts is unsure by about that much, and those from the blank were mostly more negative than the measured ones. This layer's mean shift is negative from the blank and positive from the stack with no layer, so the calculation doesn't show which way it moves a threshold.", "threshold_shift_of_all_cells_V": {"mean": -0.151, "standard_error": 0.07, "cells": 128, "mean_from_the_stack_with_no_layer": 0.114}, "r2SCAN": {"vacuum_step_hafnia_less_silica_eV": -0.999, "slab_gap_eV": 4.141, "highest_filled_state_shares": {"Si": 0.0, "O": 0.95, "Hf": 0.05, "La": 0.0, "Ga": 0.0}, "lowest_empty_state_shares": {"Si": 0.08, "O": 0.59, "Hf": 0.04, "La": 0.05, "Ga": 0.25}, "threshold_shift_V": -1.143, "largest_force_left_eV_per_angstrom": 3.553, "dopants": {"Ga": {"effective_coordination_number": 3.9, "oxygen_bond_angstrom": 1.856, "share_of_its_oxygens_on_Si": 0.44, "share_of_its_oxygens_on_Hf": 0.44}, "La": {"effective_coordination_number": 4.47, "oxygen_bond_angstrom": 2.373, "share_of_its_oxygens_on_Si": 0.38, "share_of_its_oxygens_on_Hf": 0.5}}, "Si_O_Si_bridges": 42, "oxygens_on_one_Si": 11, "O_O_bonds": 0}, "structure_from_the_learned_potentials": {"cell_angstrom": [10.5, 10.5, 29.0], "elements": "Si Si O O O Si O Si Si O O Si O O Si O O O O O O Si O O Si Si Si Si O O O Si O O O O Si O Si O O O O O Si O O O Si O O Si O Si O O Si O O O Si O Si O O O O O Si O Si O Hf O Hf O O O O O O O O O Hf Hf Hf Hf O O O O O O O Hf Hf Hf O O O O O Hf Hf O O O O Hf O Hf O O O Hf O Hf Hf O Hf O O Hf O O O O Hf Hf Hf O Hf O O O O O Hf O Hf O O O O La O O La Ga O O O O Ga O Ga Ga O O O Ga O Ga", "tags": "11010011101110000100101101000010011000100000001101111100010111110011101111111111112121212122211211222122222122221212212212121221212111212111122211111111111111111111", "positions_angstrom": [[9.182, 6.444, 11.7], [4.833, 8.299, 10.484], [6.332, 1.3, 5.335], [5.62, 5.943, 12.922], [5.314, 8.679, 8.543], [4.929, 1.329, 6.189], [6.748, 3.489, 13.484], [7.574, 3.97, 10.646], [0.718, 0.662, 12.868], [9.841, 3.925, 7.062], [5.969, 4.12, 11.032], [10.41, 3.202, 14.553], [2.674, 5.556, 12.506], [1.359, 10.039, 5.582], [8.41, 9.022, 7.529], [3.289, 8.158, 5.762], [5.456, 6.79, 6.558], [8.26, 5.112, 11.602], [3.045, 9.826, 7.775], [9.927, 9.384, 7.1], [4.352, 6.709, 10.202], [8.284, 3.799, 7.524], [2.545, 1.586, 10.365], [0.974, 4.375, 14.541], [10.483, 0.13, 6.227], [9.786, 8.47, 13.944], [7.74, 1.018, 6.11], [6.879, 6.454, 7.253], [4.402, 2.863, 6.269], [0.426, 1.409, 7.097], [0.198, 1.337, 11.476], [3.821, 6.833, 6.541], [3.861, 0.31, 5.499], [7.958, 1.146, 13.727], [9.315, 3.37, 13.403], [8.003, 7.577, 6.924], [0.567, 2.962, 7.488], [3.082, 6.84, 8.02], [1.114, 2.352, 10.529], [7.867, 2.301, 7.096], [8.279, 9.181, 9.121], [9.19, 0.723, 5.356], [6.716, 6.516, 8.872], [3.444, 5.372, 5.915], [4.472, 10.071, 8.548], [1.948, 3.514, 6.914], [1.245, 3.606, 11.551], [4.125, 10.032, 10.212], [2.856, 9.693, 6.144], [8.97, 7.528, 12.898], [7.988, 2.546, 11.324], [3.452, 5.828, 9.184], [6.425, 8.273, 10.851], [8.0, 2.522, 12.939], [8.104, 3.951, 9.116], [0.556, 2.949, 9.106], [3.469, 4.04, 6.864], [10.39, 9.835, 13.268], [7.447, 10.14, 6.891], [8.784, 8.919, 15.18], [5.644, 4.375, 12.621], [2.305, 0.298, 12.633], [1.535, 5.182, 11.418], [0.236, 6.048, 11.727], [3.98, 4.497, 8.369], [5.157, 0.792, 7.722], [2.088, 5.439, 9.939], [9.44, 3.386, 15.954], [3.484, 0.767, 11.471], [7.414, 4.981, 6.828], [7.491, 7.805, 9.729], [8.846, 7.165, 10.319], [7.848, 6.308, 19.483], [0.759, 7.669, 18.037], [7.773, 1.028, 19.536], [0.654, 1.696, 14.246], [9.547, 10.458, 19.825], [4.308, 3.827, 13.501], [3.338, 6.519, 14.691], [4.192, 10.221, 17.905], [7.847, 10.088, 17.966], [7.889, 4.805, 17.813], [2.525, 9.47, 23.656], [8.012, 7.552, 17.84], [2.523, 2.786, 22.131], [2.606, 3.768, 18.236], [6.022, 8.035, 22.136], [9.593, 9.001, 18.406], [4.273, 6.632, 21.65], [6.117, 7.722, 19.888], [9.525, 9.466, 23.661], [7.773, 9.154, 21.844], [2.522, 1.41, 23.603], [9.497, 7.743, 19.991], [4.249, 2.348, 17.978], [4.275, 0.121, 23.228], [2.48, 8.936, 18.328], [9.682, 3.66, 18.209], [2.524, 6.661, 23.606], [0.774, 9.154, 21.84], [0.776, 6.633, 21.649], [0.748, 10.184, 17.965], [0.773, 3.904, 21.838], [6.023, 2.787, 22.131], [7.774, 0.12, 23.229], [2.521, 4.219, 23.657], [7.772, 6.634, 21.65], [2.565, 5.202, 19.736], [4.272, 1.383, 21.647], [7.774, 5.37, 23.229], [0.776, 1.382, 21.645], [9.524, 2.786, 22.13], [9.55, 5.181, 19.677], [6.025, 4.215, 23.66], [7.802, 6.096, 15.119], [4.273, 5.37, 23.232], [7.775, 1.382, 21.646], [5.862, 8.972, 18.225], [0.774, 5.37, 23.228], [9.524, 6.657, 23.604], [0.809, 1.102, 19.514], [4.274, 3.904, 21.843], [2.493, 7.715, 19.999], [9.524, 8.036, 22.135], [5.997, 10.461, 19.676], [4.277, 9.156, 21.839], [9.524, 1.406, 23.599], [4.351, 4.878, 18.014], [2.525, 8.037, 22.134], [4.257, 1.081, 19.549], [0.774, 0.121, 23.227], [6.004, 2.481, 19.968], [4.331, 6.296, 19.536], [9.609, 2.499, 19.893], [6.023, 9.464, 23.665], [0.843, 4.863, 17.936], [9.524, 4.217, 23.658], [2.534, 2.527, 19.944], [6.031, 3.672, 18.288], [7.768, 2.271, 17.986], [0.819, 6.289, 19.517], [6.025, 1.404, 23.598], [7.774, 3.904, 21.841], [6.021, 6.656, 23.606], [6.289, 3.552, 16.158], [2.877, 0.929, 15.962], [6.15, 5.192, 19.694], [4.217, 7.686, 18.098], [7.202, 0.534, 15.703], [4.928, 3.01, 15.054], [4.08, 8.382, 11.99], [4.72, 1.366, 12.158], [0.49, 7.57, 14.525], [6.228, 8.843, 16.213], [7.61, 7.651, 15.94], [2.518, 10.449, 19.769], [4.053, 6.82, 12.846], [7.851, 4.517, 15.875], [0.948, 2.352, 17.882], [3.196, 3.468, 15.799], [2.527, 9.114, 16.174], [2.744, 4.691, 14.337], [4.975, 1.196, 15.283], [2.096, 7.715, 15.195]]}, "structure_after_r2SCAN": {"cell_angstrom": [10.5, 10.5, 29.0], "elements": "Si Si O O O Si O Si Si O O Si O O Si O O O O O O Si O O Si Si Si Si O O O Si O O O O Si O Si O O O O O Si O O O Si O O Si O Si O O Si O O O Si O Si O O O O O Si O Si O Hf O Hf O O O O O O O O O Hf Hf Hf Hf O O O O O O O Hf Hf Hf O O O O O Hf Hf O O O O Hf O Hf O O O Hf O Hf Hf O Hf O O Hf O O O O Hf Hf Hf O Hf O O O O O Hf O Hf O O O O La O O La Ga O O O O Ga O Ga Ga O O O Ga O Ga", "tags": "11010011101110000100101101000010011000100000001101111100010111110011101111111111112121212122211211222122222122221212212212121221212111212111122211111111111111111111", "positions_angstrom": [[9.265, 6.302, 11.645], [4.886, 8.204, 10.522], [6.332, 1.3, 5.335], [5.792, 5.905, 12.905], [5.314, 8.679, 8.543], [4.929, 1.329, 6.189], [7.053, 3.41, 13.355], [7.606, 3.874, 10.615], [0.634, 0.4, 12.563], [9.841, 3.925, 7.062], [6.021, 4.005, 11.024], [10.719, 2.916, 14.266], [2.872, 5.358, 12.44], [1.359, 10.039, 5.582], [8.41, 9.022, 7.529], [3.289, 8.158, 5.762], [5.456, 6.79, 6.558], [8.318, 5.001, 11.551], [3.045, 9.826, 7.775], [9.927, 9.384, 7.1], [4.402, 6.657, 10.176], [8.284, 3.799, 7.524], [2.621, 1.519, 10.308], [1.301, 4.054, 14.346], [10.483, 0.13, 6.227], [10.127, 8.199, 13.771], [7.74, 1.018, 6.11], [6.879, 6.454, 7.253], [4.402, 2.863, 6.269], [0.426, 1.409, 7.097], [0.201, 1.204, 11.228], [3.821, 6.833, 6.541], [3.861, 0.31, 5.499], [8.25, 1.0, 13.502], [9.606, 3.217, 13.15], [8.003, 7.577, 6.924], [0.567, 2.962, 7.488], [3.082, 6.84, 8.02], [1.178, 2.286, 10.448], [7.867, 2.301, 7.096], [8.279, 9.181, 9.121], [9.19, 0.723, 5.356], [6.716, 6.516, 8.872], [3.444, 5.372, 5.915], [4.472, 10.071, 8.548], [1.948, 3.514, 6.914], [1.378, 3.468, 11.526], [4.161, 9.994, 10.236], [2.856, 9.693, 6.144], [9.058, 7.327, 12.895], [8.065, 2.414, 11.171], [3.46, 5.82, 9.176], [6.48, 8.242, 10.858], [8.241, 2.401, 12.775], [8.104, 3.951, 9.116], [0.556, 2.949, 9.106], [3.469, 4.04, 6.864], [10.261, 9.641, 12.965], [7.447, 10.14, 6.891], [9.463, 8.504, 15.274], [5.885, 4.342, 12.626], [2.157, -0.197, 12.322], [1.65, 5.06, 11.425], [0.313, 5.89, 11.694], [3.98, 4.497, 8.369], [5.157, 0.792, 7.722], [2.113, 5.397, 9.929], [9.829, 2.959, 15.664], [3.409, 0.549, 11.405], [7.414, 4.981, 6.828], [7.54, 7.777, 9.732], [8.895, 7.109, 10.309], [8.444, 5.787, 19.091], [1.502, 7.051, 17.317], [8.409, 0.537, 19.161], [0.854, 1.406, 13.904], [10.161, 9.92, 19.385], [4.641, 3.68, 13.491], [3.524, 6.129, 14.737], [4.92, 9.733, 17.534], [8.44, 9.629, 17.601], [8.456, 4.353, 17.498], [3.181, 8.92, 23.23], [8.454, 7.091, 17.491], [3.179, 2.236, 21.704], [3.206, 3.185, 17.774], [6.678, 7.485, 21.71], [10.162, 8.537, 17.902], [4.929, 6.082, 21.224], [6.753, 7.203, 19.53], [10.18, 8.916, 23.235], [8.429, 8.604, 21.417], [3.178, 0.86, 23.177], [10.217, 7.227, 19.444], [4.986, 1.907, 17.642], [4.931, -0.429, 22.802], [3.25, 8.558, 17.865], [10.283, 3.151, 17.854], [3.179, 6.111, 23.18], [1.429, 8.604, 21.414], [1.432, 6.083, 21.223], [1.367, 9.589, 17.588], [1.429, 3.354, 21.412], [6.679, 2.237, 21.704], [8.43, -0.43, 22.803], [3.177, 3.669, 23.231], [8.428, 6.084, 21.224], [3.164, 4.674, 19.293], [4.928, 0.833, 21.22], [8.43, 4.82, 22.803], [1.432, 0.832, 21.219], [10.18, 2.236, 21.704], [10.194, 4.677, 19.281], [6.681, 3.665, 23.233], [8.271, 5.689, 14.81], [4.929, 4.82, 22.805], [8.431, 0.832, 21.22], [6.546, 8.471, 17.892], [1.43, 4.82, 22.802], [10.18, 6.107, 23.177], [1.426, 0.556, 19.086], [4.93, 3.354, 21.416], [3.087, 7.222, 19.502], [10.18, 7.486, 21.708], [6.654, 9.942, 19.341], [4.932, 8.606, 21.413], [10.179, 0.856, 23.173], [4.949, 4.4, 17.595], [3.18, 7.487, 21.707], [4.915, 0.584, 19.12], [1.43, -0.429, 22.8], [6.685, 1.95, 19.611], [4.907, 5.789, 19.099], [10.184, 1.957, 19.523], [6.679, 8.914, 23.238], [1.445, 4.347, 17.491], [10.18, 3.667, 23.231], [3.159, 1.983, 19.503], [6.618, 3.191, 17.988], [8.348, 1.789, 17.601], [1.471, 5.774, 19.024], [6.68, 0.854, 23.172], [8.43, 3.354, 21.414], [6.677, 6.106, 23.179], [6.796, 3.102, 15.884], [3.405, 0.211, 14.55], [6.724, 4.699, 19.365], [4.892, 7.202, 17.682], [7.704, 0.283, 15.542], [5.31, 2.675, 14.922], [4.172, 8.253, 12.048], [4.367, 1.024, 12.653], [1.072, 7.468, 13.952], [6.765, 8.506, 15.818], [8.058, 7.247, 15.602], [3.176, 9.96, 19.334], [4.14, 6.684, 12.955], [8.298, 4.129, 15.593], [1.415, 1.842, 17.534], [3.527, 2.928, 15.604], [3.117, 8.71, 15.726], [3.056, 4.371, 14.262], [5.564, 0.857, 14.99], [2.192, 7.229, 15.347]]}, "run_times": ["melt and quench of 2 cells with the learned potential PET-MAD, 64 runs (164 atoms): 2,254 to 5,695 s each on 4 vCPUs (AMD EPYC, Intel Xeon).", "r²SCAN relaxation, 128 runs (164 atoms): 129 to 1,368 s each on 16 vCPUs (AMD EPYC, Intel Xeon).", "HSE06 single point, 4 runs (164 atoms): 398 to 776 s each on 16 vCPUs (AMD EPYC)."]}